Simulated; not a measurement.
{"formula": "BaAuScTe3", "space_group": "Pnma", "property": "refractive index and optical absorption", "method": {"name": "r²SCAN+rVV10 by independent particles, moved to HSE06's gap, without excitons, local fields, phonons or spin–orbit coupling", "program": "dft", "known_error": "In our tests on 54 crystals with direct gaps over 1.2 eV, it missed the refractive index measured below the gap by 3% on average, while Abbe numbers were about a quarter too high, and absorption near the edge was often only half the measured."}, "notes": ["If p, d or f levels of Au and Te form a band edge, spin–orbit coupling mixes them, which can brighten a weak or forbidden transition, though not one that parity forbids, and can shrink the spread between polarisations.", "The remaining notes are on the crystal's structure and ground state.", "Without spin–orbit coupling, a narrow gap in r²SCAN+rVV10 of a compound of Sb, Te, Hg or Tl can be too wide as well as too narrow.", "With spin–orbit coupling a gap in r²SCAN+rVV10 is usually too narrow, so it needn't be nearer the real one than the gap without."], "caution": "Some of these results are doubtful; see the notes after them.", "structure": {"cell": {"a": 14.691, "b": 4.366, "c": 11.362}, "sites": [["Ba", "4c", 0.2224, 0.25, 0.0491], ["Au", "4c", 0.4909, 0.25, 0.5869], ["Sc", "4c", 0.0154, 0.25, 0.3328], ["Te", "4c", 0.0972, 0.25, 0.5677], ["Te", "4c", 0.3581, 0.25, 0.7635], ["Te", "4c", 0.3911, 0.25, 0.3634]], "relaxed_in": "r²SCAN+rVV10", "starting_structure": "a calculated one from the Open Quantum Materials Database"}, "values": {"refractive_index_at_long_wavelengths": 3.13, "electronic_permittivity": 9.8, "refractive_index_at_589_nm": 4.0, "refractive_index_at_589_nm_by_polarisation": {"along a": 3.71, "along b": 3.76, "along c": 4.47}, "birefringence_at_long_wavelengths": 0.184, "birefringence_at_589_nm": 0.761, "abbe_number": null, "onset_of_direct_absorption_at_1_per_μm_eV": 1.11, "onset_above_band_gap_eV": 0.23, "onset_of_direct_absorption_at_10_per_μm_eV": 2.11, "direct_absorption_at_589_nm_per_μm": 9.8, "efficiency_of_an_ideal_solar_cell_0.5_μm_thick_by_direct_absorption_percent": 20.8}, "ground_state": {"method": "r²SCAN+rVV10", "program": "dft", "energy_above_hull_meV_per_atom": 13, "magnetic_order": "none"}, "notes_on_the_results": {"notes": ["Every transition is moved up by 0.38 eV, which makes the least direct gap 0.87 eV, as in HSE06. That is also its band gap.", "The transition across r²SCAN+rVV10's least direct gap, at Γ, is forbidden or nearly so: its Kane energy 2|p|²/m is under 0.01 eV. The first transition at that point whose mean Kane energy is 1 eV or more lies 1.23 eV higher.", "Some polarisation reaches 1 per μm at 1.08 eV, and at 1.60 eV all of them do, a spread of 0.52 eV. By axis, it is first reached at 1.60 eV along a, 1.08 eV along b and 1.51 eV along c.", "Up to 8 eV, the mean ε₂, smoothed by 0.1 eV, has a peak of 12 at 3.3 eV.", "Light of 589 nm lies above the direct gap, so the index there is the real part of a complex one, which we haven't tested and which can change fast with the wavelength. The mean index doesn't rise from 656 nm to 486, where it is 3.69 and 3.69, so it has no Abbe number.", "Sunlight (AM1.5G) offers 52.1 mA/cm² above the band gap of 0.87 eV, of which a film 500 nm thick on a mirror, with no reflection at its front, absorbs 38.9. With only the radiative loss of a perfect absorber with that gap, a film's efficiency would be 20.8%.", "Spin–orbit coupling, which is left out, narrows the least direct gap by 0.14 eV, and may move the onsets by as much.", "The onsets share the error of HSE06's gap. In our tests on 27 semiconductors to which it gave under 1 eV, HSE06 missed the measured gap by 0.2 eV on average.", "The remaining notes are on the crystal's structure and ground state.", "The ground state's band edges weren't searched for again with spin–orbit coupling, so its gap with that may be too wide."]}, "run_times": {"this_property": ["HSE06 single point with band energies (24 atoms, 12 k-points, bands at 2 k-points): 62 s on 32 vCPUs (Intel Xeon).", "r²SCAN+rVV10 single point with independent-particle optics (24 atoms, 48 k-points, 343 bands, k·p interpolation between the k-points): 2.9 min on 16 vCPUs (Intel Xeon).", "r²SCAN+rVV10 single point with independent-particle optics (24 atoms, 48 k-points, 1 k-point for the optics, 72 empty bands): 68 s on 16 vCPUs (Intel Xeon).", "Together these used 98 vCPU-minutes."]}}